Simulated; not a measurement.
{"fragment": "CH2NC", "formula": "C2H2N", "face": "Mo₅Si₃(110)", "about": "Part of a network of reactions for the thermal atomic layer deposition of Mo5Si3 on itself. The slab was cut from the crystal at rev-vdW-DF2's lattice (a = 9.661, c = 4.905 Å), and is 6.8 Å thick, with its lowest 39% of atoms held and Si outermost. In rev-vdW-DF2 it had the lowest surface energy of 18 endings of 3 low-index faces that aren't polar, each in its smallest cell, at chemical potentials midway between those of the film's equilibria with its two neighbouring solids. In rev-vdW-DF2's tests of this slab with Cl, CO and an adatom, a finer k-mesh than the energies' moved an energy of adsorption by up to 0.01 eV (0.7%), a wider cell (where the site was the same) by 0.010 eV (0.5%), and more held layers by 0.11 eV (5.8%), where the percentages are of those energies' mean size.", "method": "Plane-wave PAW DFT. rev-vdW-DF2 made the structures and vibrations, from starts that learned potentials proposed, and r²SCAN+rVV10, optB88-vdW and RPBE are single points on those structures. optB88-vdW is close kin to rev-vdW-DF2, so their agreement shows little, and RPBE has no dispersion, so it binds large fragments too weakly. A star marks what is adsorbed. Each fragment is alone in its cell on a clean face, where a film that grows is crowded and rough. Energies are electronic, with no zero-point energy unless they say so. The slab is Mo30Si24, with its lowest 21 atoms held, in a cell of 1.01 nm² by 25 Å, with a dipole correction. Its k-mesh is 2×2 shifted for structures and 3×3 for energies, which are extrapolated from a Gaussian smearing of 0.2 eV. Each energy had a search for lower electronic states. rev-vdW-DF2's also tested for a magnet, and the other methods have spin only where it found one. Free molecules and solids were relaxed in rev-vdW-DF2 too, in cells and meshes of their own, and each method has one cutoff for them and the slab. Atoms count as bonded within 1.22 times the sum of their covalent radii plus 0.1 Å, and hollows of different stacking aren't told apart. Wavenumbers are with the slab held still, so by the reduced mass the stretch of a bond to one of its atoms is too low, by up to about half where that atom is much the lighter.", "search": "The learned potential PET-MAD relaxed 112 starts, which were made by docking it at random sites. It then tried 64 changes to the lowest. Another learned potential relaxed 144 more starts. DFT relaxed 5 of the proposed structures.", "known_errors": ["Against 9 binding energies of H, O and small molecules on Ru, Rh and Ir, derived from measurements, the mean absolute error was 0.33 eV (29% of the mean size) in rev-vdW-DF2, 0.49 (43%) in r²SCAN+rVV10, 0.33 (29%) in optB88-vdW and 0.29 (25%) in RPBE. In rev-vdW-DF2, all of them were too strong. RPBE's error is mostly that of NH₃ and two alkanes, which it binds too weakly or not at all. In rev-vdW-DF2, 7 differences between them of over 0.2 eV (0.61 on average) were 25% off, and 100% had the right sign. So rev-vdW-DF2 missed our pass mark (0.2 eV and 25%, with differences under 50% off and 85% right in sign). Trends between faces are barely tested. No measured case had a halogen, a precursor or a large ligand, or was on Mo or a compound.", "A random 75 early fragments were searched again, about three times as hard and from another seed. In rev-vdW-DF2 that found a state over 0.1 eV lower (3% of a mean formation energy) in 6 of them, by at most 0.8 eV. The larger ones among them had had about 50 to 65 starts on PET-MAD, where later ones have 112."], "formation_energy_eV": {"reaction": "2 CH4(g) + NH3(g) → CH2NC* + 4.5 H2(g)", "rev-vdW-DF2": 3.0, "r²SCAN+rVV10": 3.49, "optB88-vdW": 2.91, "RPBE": 3.67, "range": "0.76 eV, 23% of their mean size (0.58 eV without RPBE)", "signs": "agree"}, "in_rev-vdW-DF2": {"bonded": "C to 2 Mo", "bonds_to_the_slab_Å": {"C1–Mo(s)": [2.11, 2.11]}, "own_bonds_Å": {"C1–N2": 1.24, "N2–C3": 1.27, "C3–H4": 1.09, "C3–H5": 1.09}, "bader_charge_e": -0.46, "bader_charges_e": {"C1": 0.19, "N2": -1.41, "C3": 0.62, "H4": 0.07, "H5": 0.07}, "work_function_eV": {"clean": 4.92, "with_it": 4.27}, "d_band_centre_of_the_bonded_atoms_when_clean_eV": -0.32, "largest_move_of_a_slab_atom_Å": 0.15, "wavenumbers_cm-1": "37 78 97 312 324 360 480 558 808 1112 1232 1471 1876 2996 3089", "poses_and_their_eV_above_it_on_the_structures_mesh": [["C to 2 Mo", 0.0], ["C to 2 Mo and 1 Si; N to 1 Mo; C to 1 Si", 0.04], ["C to 2 Mo and 1 Si; N to 1 Mo", 0.12], ["C to 2 Mo; N to 1 Mo; C to 1 Si", 0.15], ["C to 2 Mo; N to 1 Mo", 0.59]], "structure_Å": "C1 0.00 0.00 0.77; N2 0.01 -0.01 2.00; C3 0.06 -0.04 3.27; H4 -0.61 0.58 3.87; H5 0.78 -0.70 3.77; Mo(s) 0.90 0.99 -0.86; Mo(s) -0.92 -0.97 -0.86"}, "run_times": ["a search for a fragment's poses with the learned potential PET-MAD (59 atoms): 323 s on 16 vCPUs (Intel Xeon).", "relaxations with a learned potential, and not DFT (59 atoms): 19 s on one shared H100.", "rev-vdW-DF2 relaxation of a slab, 6 runs (54 to 59 atoms): 20 to 123 s each on 16 vCPUs (AMD EPYC, Intel Xeon).", "rev-vdW-DF2 single point on a slab, with a search for lower electronic states, 4 runs (54 to 59 atoms): 17 to 146 s each on 16 vCPUs (AMD EPYC, Intel Xeon).", "r²SCAN+rVV10 single point on a slab, with a search for lower electronic states, 2 runs (54 to 59 atoms): 51 to 123 s each on 16 vCPUs (AMD EPYC).", "optB88-vdW single point on a slab, with a search for lower electronic states, 2 runs (54 to 59 atoms): 31 to 41 s each on 16 vCPUs (AMD EPYC, Intel Xeon).", "RPBE single point on a slab, with a search for lower electronic states, 2 runs (54 to 59 atoms): 41 to 42 s each on 16 vCPUs (AMD EPYC, Intel Xeon).", "rev-vdW-DF2 force constants of an adsorbate by finite differences in the DFT code (59 atoms): 331 s on 16 vCPUs (AMD EPYC)."]}